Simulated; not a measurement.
{"film": "amorphous SiO₂ of ordinary density, built by bond switching", "gas": "NH₃", "method": "Plane-wave PAW DFT in VASP 6.6.1, at Γ, in fixed periodic cells with one neutral molecule or atom of the gas. The learned potential PET-MAD-S 1.6, with D3, proposed the sites and paths, and chose the optimiser's steps. Any structure here was then relaxed on r²SCAN+rVV10's own forces, with a cutoff of 400 eV and VASP's standard PAW datasets for most non-metals. Those settings also gave the vibrations, and leave multiple bonds such as N₂'s about 1% too long. Energies are single points at those structures, with more accurate datasets and a cutoff of 600 eV, in r²SCAN+rVV10, rev-vdW-DF2, PBE0-D3(BJ) and r²SCAN. The last lacks long-range dispersion, and any of them may prefer another site or path than the first's. Spin is assumed to be absent. Energies have no zero-point or thermal term, unless they say so.", "cells": "The film is modelled by 5 periodic cells, with no surface, which were chosen from 12 for a low energy and a wide gap. Each was built from chosen groups, with no dangling bond, by Wooten, Winer and Weaire's bond switching on our own rough springs, at a chosen 2.2 g/cm³, so its chemistry is assumed, and a deposited film has more defects. The learned potential PET-MAD-S 1.6 then relaxed each, with or without a brief anneal, and kept whichever of 50 or more local disturbances lowered it, and r²SCAN+rVV10 relaxed it to zero stress. This case tried 5 of them, with their atoms relaxed again in VASP.", "check_against_measurements": "This case has no verdict of its own. r²SCAN+rVV10's medians, with zero-point energy, were compared with measurements by marks that were set beforehand. Plain, melt-quenched amorphous SiO₂ passes, against silica glass. For He, Ne, H₂, O₂, Ar and N₂ the barriers to diffusion are off by 0.11 eV (14%) on average, and the permeabilities, at 200 to 1,000 °C, by a factor of 5. With Kr too, the permeabilities' activation energies are off by 0.16 eV (19%). Ar's barriers are too high, and O₂'s and N₂'s too low. SiO₂ of ordinary density that was built by bond switching is too open: its permeabilities are about 30 times too high, and their activation energies just miss their mark of 25%. A looser set of four barriers to diffusion, whose real films may differ from these cells, is off by 44%, and misses its mark of 35%. He's in amorphous ZrSiO₄ is within 1%, and water's is too low by under 10% in SiO₂ and by about a quarter in porous SiCOH, but H₂'s in hydrogenated carbon is six times too high. Against membranes that probably have pores or defects, with no mark, the activation energies of He and H₂ in SiC:H are six to eight times too high, and in the most methylated SiCOH, He's is about 20% too high and CO₂'s a third of the measured one. So a deposited film may pass a gas far more easily than these cells do.", "known_errors": "These are of the barrier to permeation in r²SCAN+rVV10, with percentages of the values' mean size. A case's cells scatter by 0.42 eV (37%) on average, as a standard deviation, so a median of five is itself rough. In cells of 22 films, nearly all of light elements, eight k-points or single points in a second code (our DFT code) each moved it by under 0.01 eV (under 1%) on average. Relaxing at the final settings moved it by 0.02 eV (1%), mostly through one cell that fell by a fifth. In the learned potential, eight copies of the cell with one molecule lowered it by 0.04 eV (3%) on average, and by up to 0.12 eV, in the 20 that converged. A harder search from another seed gave the same value, to 0.03 eV, in 24 of 28 cells, a lower one in two, a higher one in one, and no path in one. ", "film_alone": {"atoms_in_a_cell": {"Si": 36, "O": 72}, "density_g_per_cm3": 2.24, "median_gap_at_Γ_eV": {"r²SCAN+rVV10": 6.28, "rev-vdW-DF2": 5.5, "PBE0-D3(BJ)": 8.31, "r²SCAN": 6.41}}, "definitions": "A cell's path is the lowest that was found on which the gas can go on without end, in any one direction, through the periodic film. A window is a narrow place between two voids, and a top is a maximum of the energy along a path. The barrier to permeation is the highest top's energy minus the free gas's, and is negative where the whole path lies below that. The barrier to diffusion is that top's energy minus the cell's lowest site's, for a gas that has come to equilibrium among the sites. The gas has to stay whole, with no new covalent bond, though it may bind to a metal's ion, and H₂O, NH₃, HF and H₂ to any cation. Nothing here includes pinholes, cracks, grain boundaries, pores wider than a cell or transport after a reaction, any of which can carry far more in a real film. The potential searched the windows, dropping any hop in which the gas reacts, and it alone shows that a path joins up. DFT converged those of its tops that could be the highest, and their rivals, and then relaxed to both sides of the highest. A ring is a loop of the film's bonds at that top. The gas is followed in straight lines from the top to the minima on both sides, and may cross the smallest ring well before or after the top, which counts only if that ring is still whole. A larger ring is also named if one was found around the gas at the top. A top's lowest vibration is taken for the one along the path, and is left out. The gas's vibrations are harmonic, with the film held. One whose force constant is negative or under 0.05 eV/Å² is listed as soft, and is raised to that wherever it's used. The film's strain energy is that of its atoms as they stand, with the gas taken away, minus the relaxed film's. Two of the film's atoms count as bonded up to 0.33 Å beyond their covalent radii's sum, but not a metal to a metal, Si or Ge, nor two cations that only share an edge. A bond is listed as broken or made only if their distance also changes by more than 0.5 Å.", "cells_with_a_value": 5, "doubts": ["Some of these results are doubtful; see the notes after them."], "median_barrier_to_permeation_eV": {"r²SCAN+rVV10": 0.36, "rev-vdW-DF2": 0.43, "PBE0-D3(BJ)": 0.42, "r²SCAN": 0.62}, "methods_with_dispersion_agree_on_that": {"on_the_sign": true, "spread_eV": 0.07, "as_a_percent_of_r²SCAN+rVV10's": 19}, "median_barrier_to_diffusion_eV": {"r²SCAN+rVV10": 1.09, "rev-vdW-DF2": 1.12, "PBE0-D3(BJ)": 1.08, "r²SCAN": 1.1}, "r²SCAN+rVV10's_medians_with_the_gas's_zero-point_energy_eV": {"permeation": 0.5, "diffusion": 1.1}, "rough_permeability": {"about": "By transition-state theory at each cell's highest top alone: (kT/h) × (q_top/q_gas) × exp(−E/kT) × L²/(3V) ÷ RT. E is the barrier to permeation with no zero-point energy, L the path's repeat and V the cell's volume. q_top is the partition function of the gas's vibrations there, less the lowest, and q_gas the free ideal gas's in a unit volume, both from the bottoms of their wells. Every method takes r²SCAN+rVV10's vibrations. For a dilute gas, the flux through a film is this times the difference in pressure, divided by the thickness. It leaves out other paths and tops, tunnelling, the film's own motion and any change in the film on heating. It's therefore uncertain by a power of ten at best, and by many where the barrier is high, the film is cold or the cells differ. At 25 °C the median cell's lowest site would be half full at about 1e1 Pa, above which the gas isn't dilute and this may not hold.", "median_log10_of_mol_per_m_s_Pa": {"25 °C": {"r²SCAN+rVV10": -23.7, "rev-vdW-DF2": -24.7, "PBE0-D3(BJ)": -24.8, "r²SCAN": -28.1}, "200 °C": {"r²SCAN+rVV10": -20.8, "rev-vdW-DF2": -21.4, "PBE0-D3(BJ)": -21.4, "r²SCAN": -23.5}, "400 °C": {"r²SCAN+rVV10": -19.2, "rev-vdW-DF2": -19.9, "PBE0-D3(BJ)": -19.7, "r²SCAN": -21.1}, "900 °C": {"r²SCAN+rVV10": -17.7, "rev-vdW-DF2": -18.1, "PBE0-D3(BJ)": -17.8, "r²SCAN": -18.7}}, "r²SCAN+rVV10's_in_each_cell": {"25 °C": [-17.3, -23.0, -23.7, -25.4, -25.0], "200 °C": [-16.5, -20.5, -20.8, -21.7, -21.5], "400 °C": [-16.0, -19.2, -19.2, -19.8, -19.7], "900 °C": [-15.3, -17.8, -17.5, -17.7, -17.8]}}, "by_cell": {"cell 1": {"search": "The potential tried 72 windows and relaxed 58 hops among 56 sites, in 42,109 force calls. The path repeats after 12.2 Å. DFT was run at 2 of its 11 tops, and at 3 of rival paths.", "highest_top": {"energy_above_the_free_gas_eV": {"r²SCAN+rVV10": 0.05, "rev-vdW-DF2": 0.18, "PBE0-D3(BJ)": 0.11, "r²SCAN": 0.28}, "r²SCAN+rVV10": {"it_is": "a converged saddle", "zero-point_energy_above_the_free_gas's_eV": 0.09, "gas's_wavenumbers_per_cm": [190, 220, 240, 270, 400, 1150, 1640, 1660, 3450, 3560, 3570], "gas's_bonds_Å": [1.018, 1.019, 1.019], "nearest_contacts_Å": "H···O 2.33, H···O 2.43, H···O 2.44, H···O 2.46, H···O 2.60, H···O 2.87", "gas's_Bader_charge": 0.02, "from_its_centre_to_the_untouched_film's_nearest_atom_Å": 2.46, "film's_largest_move_Å": "O 0.31", "film's_strain_energy_eV": 0.23, "film's_bonds_changed": "none", "gas's_atoms_from_its_centre_Å": "N -0.02 0.06 0.04; H -0.80 -0.47 -0.34; H 0.57 0.28 -0.76; H 0.51 -0.62 0.58", "film's_atoms_within_4_Å_of_that_centre": "O -2.50 0.93 0.70; O 0.57 -2.47 -1.26; O 2.70 0.35 1.07; O 1.16 2.53 0.92; O -1.55 1.88 -1.84; O 2.68 -0.85 -1.33; Si -2.25 2.14 -0.37; O -2.11 -2.25 -1.09; Si 2.15 1.66 1.86; O -1.16 1.32 3.06; O -1.96 -2.59 1.41; Si 3.53 0.08 -0.31; O -1.38 3.26 0.42; Si -2.54 0.92 2.33; Si 2.16 -2.38 -1.55; Si -0.86 -3.04 -1.76; O 1.43 1.21 3.23; Si 0.08 3.72 0.94"}}, "barrier_to_diffusion_eV": {"r²SCAN+rVV10": 0.7, "rev-vdW-DF2": 0.79, "PBE0-D3(BJ)": 0.76, "r²SCAN": 0.72}, "the_step_across_that_top_in_r²SCAN+rVV10": {"gas's_move_Å": 2.5, "film's_largest_move_Å": 0.4, "smallest_ring_found_that_the_gas_passes_through": "Si₉O₉", "top_above_the_minima_on_its_two_sides,_at_the_relaxations'_settings_eV": [0.31, 0.4]}}, "cell 2": {"search": "The potential tried 72 windows and relaxed 56 hops among 65 sites, in 37,227 force calls. The path repeats after 11.5 Å. DFT was run at 2 of its 9 tops, and at 0 of rival paths.", "highest_top": {"energy_above_the_free_gas_eV": {"r²SCAN+rVV10": 0.27, "rev-vdW-DF2": 0.36, "PBE0-D3(BJ)": 0.28, "r²SCAN": 0.53}, "r²SCAN+rVV10": {"it_is": "a converged saddle", "zero-point_energy_above_the_free_gas's_eV": 0.17, "gas's_wavenumbers_per_cm": [230, 370, 490, 750, 870, 1370, 1640, 1640, 3350, 3460, 3520], "gas's_bonds_Å": [1.02, 1.023, 1.026], "nearest_contacts_Å": "H···O 1.79, N···Si 1.97, H···O 2.18, H···O 2.19, N···O 2.46, H···O 2.52", "gas's_Bader_charge": 0.05, "from_its_centre_to_the_untouched_film's_nearest_atom_Å": 1.94, "film's_largest_move_Å": "O 0.54", "film's_strain_energy_eV": 1.73, "film's_bonds_changed": "none", "gas's_atoms_from_its_centre_Å": "N 0.00 0.03 0.06; H -0.64 0.44 -0.62; H 0.93 0.08 -0.35; H -0.22 -0.97 0.14", "film's_atoms_within_4_Å_of_that_centre": "Si -0.10 1.12 1.71; O -0.41 2.27 0.56; O 0.91 -0.12 2.34; O -0.60 -2.68 -0.24; O -1.64 0.68 2.13; O 1.57 -0.89 -2.20; O -0.89 -1.34 -2.59; O 0.08 1.13 -2.93; O -1.09 -1.86 2.39; Si 0.48 -1.62 2.75; Si 0.34 -0.45 -3.18; Si -2.25 -0.76 2.48; Si -1.00 -2.77 -1.81; O 1.11 -2.81 1.82; O 0.47 2.27 2.77; Si -0.19 3.68 -0.11; Si 0.21 -3.69 0.79; O -0.56 3.45 -1.69; O -3.49 -1.18 1.54"}}, "barrier_to_diffusion_eV": {"r²SCAN+rVV10": 1.09, "rev-vdW-DF2": 1.09, "PBE0-D3(BJ)": 1.08, "r²SCAN": 1.1}, "the_step_across_that_top_in_r²SCAN+rVV10": {"gas's_move_Å": 2.9, "film's_largest_move_Å": 0.5, "smallest_ring_found_that_the_gas_passes_through": "Si₇O₇", "top_above_the_minima_on_its_two_sides,_at_the_relaxations'_settings_eV": [0.42, 0.05]}}, "cell 3": {"search": "The potential tried 73 windows and relaxed 104 hops among 66 sites, in 73,033 force calls. The path repeats after 11.6 Å. DFT was run at 3 of its 8 tops, and at 6 of rival paths.", "highest_top": {"energy_above_the_free_gas_eV": {"r²SCAN+rVV10": 0.36, "rev-vdW-DF2": 0.52, "PBE0-D3(BJ)": 0.42, "r²SCAN": 0.62}, "r²SCAN+rVV10": {"it_is": "a converged saddle", "zero-point_energy_above_the_free_gas's_eV": 0.13, "gas's_wavenumbers_per_cm": [190, 280, 350, 450, 650, 1160, 1640, 1640, 3490, 3600, 3650], "gas's_bonds_Å": [1.009, 1.014, 1.017], "nearest_contacts_Å": "H···O 1.87, H···O 2.23, H···O 2.35, H···O 2.47, H···Si 2.53, H···O 2.56", "gas's_Bader_charge": 0.03, "from_its_centre_to_the_untouched_film's_nearest_atom_Å": 2.23, "film's_largest_move_Å": "O 0.29", "film's_strain_energy_eV": 0.36, "film's_bonds_changed": "none", "gas's_atoms_from_its_centre_Å": "N -0.06 -0.02 0.00; H 0.02 0.99 0.06; H 0.38 -0.39 0.82; H 0.48 -0.30 -0.81", "film's_atoms_within_4_Å_of_that_centre": "O -0.86 1.22 -1.98; O -1.73 -1.76 1.29; O 0.93 -1.80 1.92; O 1.67 1.18 2.00; Si -2.33 1.09 -1.29; O 2.33 1.63 -0.55; O -2.81 -0.39 -0.96; Si -2.41 -1.77 -0.18; Si 2.77 0.90 0.82; O 2.92 -0.70 0.67; O -2.36 2.00 0.06; Si -0.59 -2.17 2.33; O -1.46 -2.67 -1.15; O -0.07 -1.50 -3.08; O -0.28 3.51 0.42; Si 2.50 -1.95 1.63; Si -0.09 2.04 -3.13; Si -0.68 -2.91 -2.53; Si -1.83 3.52 -0.02; O 1.12 2.90 -2.48"}}, "barrier_to_diffusion_eV": {"r²SCAN+rVV10": 0.98, "rev-vdW-DF2": 1.12, "PBE0-D3(BJ)": 1.02, "r²SCAN": 1.01}, "the_step_across_that_top_in_r²SCAN+rVV10": {"gas's_move_Å": 3.6, "film's_largest_move_Å": 0.4, "smallest_ring_found_that_the_gas_passes_through": "Si₇O₇", "top_above_the_minima_on_its_two_sides,_at_the_relaxations'_settings_eV": [0.61, 0.44]}}, "cell 4": {"search": "The potential tried 71 windows and relaxed 57 hops among 67 sites, in 38,466 force calls. The path repeats after 12.3 Å. DFT was run at 1 of its 5 tops, and at 0 of rival paths.", "highest_top": {"energy_above_the_free_gas_eV": {"r²SCAN+rVV10": 0.48, "rev-vdW-DF2": 0.58, "PBE0-D3(BJ)": 0.55, "r²SCAN": 0.71}, "r²SCAN+rVV10": {"it_is": "a converged saddle", "zero-point_energy_above_the_free_gas's_eV": 0.12, "gas's_wavenumbers_per_cm": [200, 280, 290, 360, 490, 1160, 1650, 1670, 3530, 3630, 3650], "gas's_bonds_Å": [1.011, 1.013, 1.014], "nearest_contacts_Å": "H···O 1.99, H···O 2.04, H···O 2.23, H···O 2.28, H···O 2.46, H···Si 2.61", "gas's_Bader_charge": 0.01, "from_its_centre_to_the_untouched_film's_nearest_atom_Å": 2.33, "film's_largest_move_Å": "O 0.34", "film's_strain_energy_eV": 0.37, "film's_bonds_changed": "none", "gas's_atoms_from_its_centre_Å": "N 0.06 0.03 0.03; H 0.18 -0.92 -0.32; H -0.72 -0.02 0.67; H -0.28 0.56 -0.76", "film's_atoms_within_4_Å_of_that_centre": "O 0.52 0.01 -2.50; O 0.79 2.27 1.22; O -0.56 0.23 2.69; O -1.31 -1.99 1.51; O 1.92 1.88 -1.28; O -1.35 -2.45 -1.04; Si 2.14 2.11 0.30; Si 0.42 1.51 2.62; Si 1.95 0.74 -2.41; Si -0.85 -1.35 2.91; O 1.30 -2.92 -1.22; O 3.13 1.02 1.03; Si -1.96 -2.95 0.39; Si -0.15 -3.04 -1.96; O 3.11 -0.32 -2.03; Si -0.30 -0.75 -3.66; O 1.84 1.05 3.27; O -1.86 -0.48 -3.41"}}, "barrier_to_diffusion_eV": {"r²SCAN+rVV10": 1.32, "rev-vdW-DF2": 1.35, "PBE0-D3(BJ)": 1.4, "r²SCAN": 1.34}, "the_step_across_that_top_in_r²SCAN+rVV10": {"gas's_move_Å": 3.9, "film's_largest_move_Å": 0.6, "smallest_ring_found_that_the_gas_passes_through": "Si₇O₇", "top_above_the_minima_on_its_two_sides,_at_the_relaxations'_settings_eV": [0.78, 1.16]}}, "cell 5": {"search": "The potential tried 75 windows and relaxed 51 hops among 62 sites, in 38,222 force calls. The path repeats after 16.6 Å. DFT was run at 2 of its 9 tops, and at 1 of rival paths.", "highest_top": {"energy_above_the_free_gas_eV": {"r²SCAN+rVV10": 0.45, "rev-vdW-DF2": 0.43, "PBE0-D3(BJ)": 0.48, "r²SCAN": 0.69}, "r²SCAN+rVV10": {"it_is": "a converged saddle", "zero-point_energy_above_the_free_gas's_eV": 0.14, "gas's_wavenumbers_per_cm": [170, 300, 370, 680, 800, 1300, 1630, 1640, 3400, 3490, 3520], "gas's_bonds_Å": [1.02, 1.024, 1.024], "nearest_contacts_Å": "N···Si 2.04, H···O 2.20, H···O 2.30, H···O 2.42, H···O 2.46, H···O 2.70", "gas's_Bader_charge": 0.06, "from_its_centre_to_the_untouched_film's_nearest_atom_Å": 1.9, "film's_largest_move_Å": "O 0.62", "film's_strain_energy_eV": 2.13, "film's_bonds_changed": "none", "gas's_atoms_from_its_centre_Å": "N -0.02 -0.04 -0.05; H -0.73 0.02 0.68; H 0.87 -0.32 0.38; H 0.11 0.91 -0.40", "film's_atoms_within_4_Å_of_that_centre": "Si -0.54 -1.28 -1.59; O -1.98 -1.25 -0.77; O 1.11 -1.25 -1.83; O -0.96 -0.25 -2.81; O 2.43 1.51 0.84; O 2.61 -0.99 1.56; Si 2.25 -0.40 -2.53; O 3.05 0.54 -1.48; O -2.29 -1.88 1.80; Si -2.96 -1.84 0.31; Si 2.94 1.91 -0.64; O -0.66 -2.91 -1.96; Si 3.28 0.47 1.75; O 1.91 2.99 -1.29; O 1.15 -2.94 2.30"}}, "barrier_to_diffusion_eV": {"r²SCAN+rVV10": 1.4, "rev-vdW-DF2": 1.24, "PBE0-D3(BJ)": 1.45, "r²SCAN": 1.39}, "the_step_across_that_top_in_r²SCAN+rVV10": {"gas's_move_Å": 4.5, "film's_largest_move_Å": 0.4, "smallest_ring_found_that_the_gas_passes_through": "Si₈O₈", "top_above_the_minima_on_its_two_sides,_at_the_relaxations'_settings_eV": [0.83, 0.7]}}}, "notes_on_the_results": {"doubts": ["The search in cell 3 stopped at its limit, so a lower path is more likely to have been missed there."]}, "run_times": ["r²SCAN+rVV10 relaxation and vibrations of the free gas, in VASP (4 atoms): 650 s on 16 vCPUs (Intel Xeon).", "single points in r²SCAN+rVV10, then rev-vdW-DF2, then r²SCAN, then PBE0-D3(BJ), in VASP, 16 runs (4 to 112 atoms): 165 to 2,034 s each on 16 vCPUs (AMD EPYC, Intel Xeon).", "r²SCAN+rVV10 relaxation of the film alone, in VASP, 10 runs (108 atoms): 242 to 551 s each on 16 vCPUs (AMD EPYC, Intel Xeon).", "the search for sites and paths with the learned potential PET-MAD-S 1.6, 5 runs (112 atoms): 6,575 to 10,356 s each on 16 vCPUs (AMD EPYC).", "r²SCAN+rVV10 relaxation of the gas at a site, in VASP, 17 runs (112 atoms): 130 to 2,149 s each on 16 vCPUs (AMD EPYC, Intel Xeon).", "r²SCAN+rVV10 search for the saddle at a top, in VASP, 20 runs (112 atoms): 337 to 1,582 s each on 16 vCPUs (AMD EPYC, Intel Xeon).", "r²SCAN+rVV10 relaxations from both sides of the highest top, in VASP, 5 runs (112 atoms): 1,021 to 1,724 s each on 16 vCPUs (AMD EPYC, Intel Xeon).", "single points in r²SCAN+rVV10, in VASP, 10 runs (108 atoms): 193 to 375 s each on 16 vCPUs (AMD EPYC, Intel Xeon).", "r²SCAN+rVV10 vibrations of the gas in the held film, in VASP, 10 runs (112 atoms): 1,293 to 2,209 s each on 16 vCPUs (AMD EPYC, Intel Xeon)."]}